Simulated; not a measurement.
{"formula": "Hf3Zr3Al2", "space_group": "R32", "property": "plasma frequency and Fermi velocity", "method": {"name": "r²SCAN", "program": "The DFT code and BoltzTraP2 26.3.1", "known_error": "In our tests on 28 metals, its plasma frequencies missed the measured ones by 13% in the median and were mostly too high, most of all in the magnets Fe and FeSn, at 1.7 and 2.6 times the measured."}, "notes": ["BoltzTraP2 interpolated the bands from 371 irreducible k-points. The sums over the Fermi surface are at 300 K, without spin–orbit coupling. The plasma frequency is Drude's, unscreened. All electrons are taken to have one mean free path λ, which isn't calculated. Correlations that make electrons heavier are left out.", "These are the figures of the magnetic order that is given, and can change much with that order."], "caution": "The crystal's structure or ground state is in some doubt; see the notes after the results.", "values": {"plasma_frequency_eV": 3.4, "rms_fermi_velocity_1e5_m_per_s": 3.25, "resistivity_times_mean_free_path_1e-16_ohm_m2": 16.0, "lowest_plasma_frequency_eV": 3.38, "highest_plasma_frequency_eV": 3.44, "resistivity_times_mean_free_path_along_best_axis_1e-16_ohm_m2": 15.7, "resistivity_times_mean_free_path_along_worst_axis_1e-16_ohm_m2": 16.2, "spin_polarisation_of_current_percent": 6}, "structure": {"cell": {"a": 7.791, "c": 9.537}, "sites": [["Hf", "9d", 0.7508, 0, 0], ["Zr", "9e", 0.2506, 0, 0.5], ["Al", "6c", 0, 0, 0.2487]], "relaxed_in": "r²SCAN", "starting_structure": "a calculated one from the Alexandria database"}, "ground_state": {"method": "r²SCAN", "program": "dft", "energy_above_hull_meV_per_atom": 99, "magnetic_order": "ferromagnetic", "kind_of_order_is_decided_in_this_method": false}, "notes_on_the_results": {"notes": ["The plasma frequency is 3.38 eV in the ab plane and 3.44 along c, with a root mean square of 3.40.", "The resistivity times λ is 16.2 × 10⁻¹⁶ Ω m² in the ab plane and 15.7 along c, with a harmonic mean of 16.0.", "The mean plasma frequency is 2.48 eV for the majority spin and 2.33 eV for the minority spin, which add in squares. In these sums the two spins have 0.54 and 0.33 states per eV and atom, with root-mean-square velocities of 3.01 and 3.61 × 10⁵ m/s. With one relaxation time, the current's spin polarisation is 6%, in favour of the majority spin.", "The remaining notes are on the crystal's structure and ground state.", "The magnetic order is undecided, since the lowest states are too close to rank with confidence. DFT often gives a metal weak moments that the real one lacks, so this one's may not be real."]}, "run_times": {"this_property": ["r²SCAN single point with band energies, 5 runs (8 atoms, 9×9×9 k-mesh, spin-polarised): from 32 s (bands at 58 k-points) to 58 s (bands at 320 k-points) on 16 vCPUs (AMD EPYC), summing to 3.5 min.", "BoltzTraP2, band interpolation and Boltzmann transport, 3 runs (8 atoms): from 4 s (17 bands, 144 irreducible k-points) to 6 s (18 bands, 371 irreducible k-points) on 4 vCPUs (AMD EPYC), summing to 15 s.", "Together these used 58 vCPU-minutes."]}}